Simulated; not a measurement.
{"series": "Loss of Cl from MEtCl3 as a radical, in the gas", "what_changes": "the central atom, M", "about": "These values are gathered from the members' own records, and the series may have further members that aren't given here. A pair of members is compared in the methods that have both. The methods disagree on it if two put it in opposite orders, each by more than any stated margin, and it's otherwise too close to tell if one is within that margin. Signs are counted likewise. A percentage is null where the mean size is within the margin. Agreement between methods doesn't show that they're right.", "quantities": [{"quantity": "the reaction's enthalpy at 298 K, in kJ/mol", "methods_and_checks": [{"for": ["TiEtCl3", "ZrEtCl3", "HfEtCl3"], "about": "Single points, in Gaussian bases, on PBE0-D3(BJ) structures, with shared vibrational and spin–orbit terms. CCSD(T) is in a triple-zeta basis, with MP2's correction to quadruple zeta. A member may never have been made. The check that follows covers only the members that are marked as within it. On 30 measured transition metals' bond enthalpies (nearly all to F, Cl or methyl, and none of them to Zr or Hf), ωB97M-V is off by a mean of 18 kJ/mol (4.8%), and passes the marks that were set beforehand."}, {"for": ["SiEtCl3", "GeEtCl3", "SnEtCl3"], "about": "Single points, in Gaussian bases, on PBE0-D3(BJ) structures, with shared vibrational and spin–orbit terms. CCSD(T) is in a triple-zeta basis, with MP2's correction to quadruple zeta. A member may never have been made. The check that follows covers only the members that are marked as within it. On 36 measured main-group bond enthalpies (nearly all to H, halogens or alkyls, and none of them to Ga or In), ωB97M-V is off by a mean of 10 kJ/mol (3.1%), and passes the marks that were set beforehand."}], "members": [{"member": "TiEtCl3", "note": "It's within the check.", "ωB97M-V": 396.5, "PBE0-D3(BJ)": 405.9, "r²SCAN-D4": 434.8, "ωB97M(2)": 416.3, "CCSD(T)": 413.8}, {"member": "ZrEtCl3", "ωB97M-V": 492.1, "PBE0-D3(BJ)": 486.8, "r²SCAN-D4": 492.6, "ωB97M(2)": 493.0, "CCSD(T)": 489.1}, {"member": "HfEtCl3", "ωB97M-V": 526.7, "PBE0-D3(BJ)": 520.7, "r²SCAN-D4": 526.2, "ωB97M(2)": 526.1, "CCSD(T)": 525.2}, {"member": "SiEtCl3", "note": "It's within the check.", "ωB97M-V": 475.5, "PBE0-D3(BJ)": 456.4, "r²SCAN-D4": 455.5, "ωB97M(2)": 470.7, "CCSD(T)": 463.8}, {"member": "GeEtCl3", "note": "It's within the check.", "ωB97M-V": 390.1, "PBE0-D3(BJ)": 385.7, "r²SCAN-D4": 383.0, "ωB97M(2)": 395.9, "CCSD(T)": 391.5}, {"member": "SnEtCl3", "note": "It's within the check.", "ωB97M-V": 367.3, "PBE0-D3(BJ)": 360.0, "r²SCAN-D4": 357.1, "ωB97M(2)": 369.6, "CCSD(T)": 362.9}], "agreement": {"margin": 4.0, "all methods": {"on_each_member's_sign": {"agree": 6, "disagree": 0}, "on_each_pair's_order": {"agree": 15, "disagree": 0}}, "PBE0-D3(BJ) against ωB97M-V": {"on_each_member's_sign": {"agree": 6, "disagree": 0}, "on_each_pair's_order": {"agree": 15, "disagree": 0}, "mean_difference": -5.45, "mean_absolute_difference_as_percent_of_the_mean_size": 1.9, "mean_absolute_difference_in_changes_between_members_as_percent_of_their_mean_size": 12.9}, "r²SCAN-D4 against ωB97M-V": {"on_each_member's_sign": {"agree": 6, "disagree": 0}, "on_each_pair's_order": {"agree": 15, "disagree": 0}, "mean_difference": 0.167, "mean_absolute_difference_as_percent_of_the_mean_size": 2.9, "mean_absolute_difference_in_changes_between_members_as_percent_of_their_mean_size": 27.9}, "ωB97M(2) against ωB97M-V": {"on_each_member's_sign": {"agree": 6, "disagree": 0}, "on_each_pair's_order": {"agree": 15, "disagree": 0}, "mean_difference": 3.9, "mean_absolute_difference_as_percent_of_the_mean_size": 1.3, "mean_absolute_difference_in_changes_between_members_as_percent_of_their_mean_size": 12.1}, "CCSD(T) against ωB97M-V": {"on_each_member's_sign": {"agree": 6, "disagree": 0}, "on_each_pair's_order": {"agree": 15, "disagree": 0}, "mean_difference": -0.317, "mean_absolute_difference_as_percent_of_the_mean_size": 1.5, "mean_absolute_difference_in_changes_between_members_as_percent_of_their_mean_size": 13.9}}}, {"quantity": "the length of the bond that breaks, in Å", "methods_and_checks": ["Relaxed in PBE0-D3(BJ), in the DFT code. On 33 measured gas-phase bond lengths, PBE0-D3(BJ) is off by a mean of 0.009 Å (0.5%), and passes the marks that were set beforehand."], "members": [{"member": "TiEtCl3", "PBE0-D3(BJ)": 2.183}, {"member": "ZrEtCl3", "PBE0-D3(BJ)": 2.334}, {"member": "HfEtCl3", "PBE0-D3(BJ)": 2.317}, {"member": "SiEtCl3", "PBE0-D3(BJ)": 2.042}, {"member": "GeEtCl3", "PBE0-D3(BJ)": 2.137}, {"member": "SnEtCl3", "PBE0-D3(BJ)": 2.317}]}]}